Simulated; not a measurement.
{"formula": "SrYAgSe3", "space_group": "C2/m", "property": "band gap", "method": {"name": "HSE06, without phonons or spin–orbit coupling, but for the values that name the coupling", "program": "dft", "known_error": "In our tests on 80 compounds of Cu or Ag, HSE06 missed the measured gap by 0.35 eV on average, and was usually too narrow."}, "notes": ["Coordinates of k are in the reciprocal axes of the conventional cell."], "caution": "The crystal's structure or ground state is in some doubt; see the notes after the results.", "structure": {"cell": {"a": 18.014, "b": 4.109, "c": 8.591, "beta": 103.2}, "sites": [["Ag", "4i", 0.0277, 0, 0.7119], ["Sr", "4i", 0.3684, 0, 0.9287], ["Y", "4i", 0.335, 0, 0.4121], ["Se", "2a", 0, 0, 0], ["Se", "2d", 0, 0.5, 0.5], ["Se", "4i", 0.1714, 0, 0.3595], ["Se", "4i", 0.1824, 0, 0.8259]], "relaxed_in": "r²SCAN+rVV10", "starting_structure": "a calculated one from the Open Quantum Materials Database"}, "values": {"band_gap_eV": 1.52, "gap_type": "indirect", "valence_top_at": "Γ", "conduction_bottom_at": "zone-boundary point k = (1, 0, 0)", "least_direct_gap_eV": 1.59, "least_direct_gap_at": "zone-boundary point k = (1, 0, 0)", "band_gap_with_spin_orbit_eV": 1.5}, "ground_state": {"method": "r²SCAN+rVV10", "program": "dft", "energy_above_hull_meV_per_atom": 11, "band_gap_eV": 1.02, "magnetic_order": "none"}, "notes_on_the_results": {"notes": ["The gap with spin–orbit coupling is HSE06's, less the 0.02 eV that the coupling takes from the gap in r²SCAN on this structure.", "The remaining notes are on the crystal's structure and ground state.", "The crystal lies 11 meV per atom above another structure of this formula, one from Alexandria in space group P2_1/m."]}, "run_times": {"this_property": ["HSE06 single point with band energies (12 atoms, 64 k-points, bands at 2 k-points): 31 s on 16 vCPUs (AMD EPYC).", "r²SCAN single point, 2 runs (12 atoms): 9 s (36 k-points) and 20 s (144 k-points) on 4 vCPUs (AMD EPYC).", "r²SCAN single point with band energies (12 atoms, 36 k-points, bands at 64 k-points): 10 s on 16 vCPUs (AMD EPYC).", "r²SCAN single point with band energies (12 atoms, 36 k-points, bands at 11 k-points): 11 s on 4 vCPUs (AMD EPYC).", "r²SCAN+SOC single point with band energies (12 atoms, 36 k-points, with a search for the band edges over many further k-points): 16 s on 16 vCPUs (AMD EPYC).", "Together these used 18 vCPU-minutes.", "Of these, the runs added for a study of the band edges with spin–orbit coupling (methods run: r²SCAN, r²SCAN+SOC) used 9.6 vCPU-minutes.", "A calculation may also rest on runs that weren't added for it."]}}